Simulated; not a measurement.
{"film": "amorphous In–Zn oxide (In:Zn = 1:1)", "defect": "one H in an oxygen vacancy", "series": "Single H atoms in oxygen vacancies in amorphous In–Zn oxide (In:Zn = 1:1), from site to site", "method": "Plane-wave PAW DFT in our DFT code, at the one k-point (¼, ¼, ¼) and at the film's own fixed lattice. r²SCAN found the structures, with the middle of a smooth cutoff at 330 eV in the searches and then at 540 eV. HSE06, DD-PBE0 and HISS are single points at those structures, at 510 eV. DD-PBE0 has 1/ε∞ = 0.248 of exact exchange, by the film's calculated ε∞, and HISS is a double range-separated hybrid. An even number of electrons was relaxed without spin, and then tested for a lower magnetic state in r²SCAN, but in the hybrids only at saddles with a narrow gap. \"HSE06, relaxed\" is no single point, but has each structure converged again in HSE06. At each charge DFT relaxed starting structures about the site, and for a full shell that stayed there a learned potential proposed more. The lowest form at the site was taken, which needn't be the lowest in the cell. Where hops were searched, it then settled, step by step, into any lower minimum that it reaches with its electrons kept, either over less than 0.2 eV or, if that minimum is no hop away, by a way no higher than its lowest hop. Values are for the settled form unless they say otherwise. Only forms with the H on metal were searched, and a hydroxyl beside trapped electrons may lie lower. Further electrons count as the defect's if a metal within 4.2 Å of the H has a good share of them, so their trap may be a new bond beside it. Some starts at −1 moved metals or an O by 1 to 3 Å to make room for one, and how fast such a form arises is unknown. The learned potential followed up only the first round of those starts, and only where that gave a new or lower form. A formation energy has the Fermi level at the conduction edge, counts O from ½O₂ and H from ½H₂ at rest, and has Kumagai and Oba's correction for a charge's images. A level (q/q′) is the Fermi level at which those charges tie. Levels are counted from the same method's conduction edge in the perfect cell, with its atoms at rest, so a negative one is in the gap and a positive one in the band. That edge is at Γ, from a 2×2×2 mesh. Electrons that spread over more than a quarter of the atoms are the band's, and give no value. Atoms' shares and charges, lengths and harmonic wavenumbers are r²SCAN's. A free energy adds the ideal gas and three modes for each atom that comes or goes, and no other change in the film's vibrations or edges. To see whether the glass itself had relaxed, each full shell's form was undone, with any missing O put back in the best of up to 25 holes. A form one hop away wasn't, and may include such a gain. It's the end of one of the lowest few hops, and others may end lower. In, Ga and Zn count as bonded to O within 2.65, 2.35 and 2.5 Å, and to H within 2.45, 2.2 and 2.25. A bond to O is broken or made if it passes that by 0.15 Å on both sides. Coordinates are in Å from the O, the vacant site, the H or the middle of two H.", "film's_making": "The film is modelled by 7 cubic, periodic and stoichiometric cells of 162 atoms, with no surface and no hydrogen of their own. A learned potential cooled each from a melt, at 10 K/ps from 1,900 to 700 K, at no pressure. 5 more of this film's cells were dropped for beginning to crystallise. r²SCAN relaxed the cells to zero pressure, though a cube keeps a shear stress of about 1 GPa, and aged them: it put a vacancy (neutral, and +2) or a proton at each O, or a hydride beside each metal atom, relaxed, undid that and relaxed again, and kept any form that was over 0.04 eV lower with no O–O or metal–metal bond. A wider search can still find lower ones. A sputtered or ALD film isn't made so, and its structure may differ.", "known_errors": "At 34 sites r²SCAN's search was repeated with twice the effort and another seed. Of their 60 forms, 49 kept their energy within 0.05 eV. Seven came out lower, by up to 0.4 eV (about 30% of r²SCAN's gap), and four higher, by up to 0.75. Forms in five compositions were relaxed again in cells eight times as large, in r²SCAN at the lower cutoff and with no new search. Some bare vacancies then gave their electrons to the band, and fell by 0.4 to 1.5 eV (30% of r²SCAN's gap or more), so the small cell can hold forms that a film wouldn't. They were all three neutral ones whose filled level lay within 0.3 eV of the conduction edge, three of 13 from there to 0.7, and seven of nine at +1 within 0.6, but none of 13 deeper forms. With electrons kept at the defect, 39 levels moved by 0.05 eV (root mean square; 4% of that gap), and 81 formation energies by 0.06, but 20 others, in which more than five atoms move over 0.5 Å, by 0.18 (15%). At the same structures, 16 r²SCAN levels differed in VASP by 0.04 eV, and 40 formation energies by 0.07 (root mean squares; 3 and 5% of the gap). From each method's conduction edge, 29 levels lay on average 0.57 eV higher in r²SCAN than in the RPA with G₀W₀'s edge, and 0.40 higher in HSE06 (19 and 14% of G₀W₀'s gap). DD-PBE0's and HISS's differed from the RPA's by 2 and 5% of it (root mean squares), though their gaps are 17% wider. Those tests were made before starts that rearrange the film were added at −1. With about twice the starts, that form's energy then stayed within 0.05 eV at 11 of 16 sites, fell at two, by up to 0.7 eV (about half of r²SCAN's gap), and rose at three, by up to 0.5. In cells eight times as large, 20 forms with two electrons trapped beside one H were relaxed again too. Five of the nine whose filled level lay over r²SCAN's conduction edge or within 0.3 eV of it gave them to the band, but none of 11 deeper ones. With their electrons kept, their levels moved by 0.05 eV (root mean square; 3% of r²SCAN's gap). ", "lab_check": "We found no measured thermodynamic level or formation energy of this defect in an amorphous film, so those and their trends with composition are unchecked. In crystalline ZnO, r²SCAN makes H on an O site a shallow donor, as is observed. Five of hydrogen's harmonic wavenumbers in crystalline ZnO and In₂O₃ were 5.3% from measured ones in r²SCAN (root mean square, with the stretches' anharmonicity taken out), which just misses our bar of 5%. This defect's two were 8% low and 5% high. HSE06's gap of amorphous InGaZnO₄ is 21% under measured ones, and DD-PBE0's and HISS's are 8 to 9% over.", "cell": {"atoms": "In36 Zn36 O90", "side_Å": 12.82, "film's_density_g/cm³": 6.32}, "site": "cell 1, site 97 (In2Zn), an O that was chosen at random, apart from its cell's others", "that_O_in_the_perfect_film": {"its_metals_(and_how_many_O_each_has)": "Zn at 1.95 Å (4 O), In at 2.05 Å (5 O), In at 2.11 Å (6 O)", "Bader_charge_e": -1.28, "electron's_potential_energy_over_the_mean_at_O_eV": 0.05, "atoms_within_3.5_Å_xyz": "O 0.00 0.00 0.00; Zn -1.51 1.07 0.60; In 0.17 -1.94 0.64; In 1.38 1.59 -0.16; O -1.99 -2.04 -0.08; O -0.67 2.82 0.10; O 0.97 1.82 -2.24; O 1.58 1.73 2.01; In -0.19 0.21 -3.12; O -1.87 1.17 -2.23; O 3.12 0.29 0.16; In -2.89 -0.63 -1.51; O -3.33 0.38 0.38; O 0.36 -3.29 -1.02; Zn -0.89 2.86 -1.75"}, "cell's_gap_eV": {"r²SCAN": 1.0, "HSE06": 2.09, "DD-PBE0": 2.76, "HISS": 2.97, "HSE06, relaxed": 2.17}, "calculated_static_permittivity_in_the_correction": 14.6, "charges": [{"charge": "+1", "starting_structures": "23", "hydrogen_is": "H on metal", "hydrogen": [{"nearest_O_Å": 2.393, "its_metals": "In at 1.76 Å (4 O), In at 2.44 Å (5 O)", "Bader_charge_e": -0.38}], "has_settled_at_another_O_site": {"its_metals_(and_how_many_O_each_has)": "Zn at 2.01 Å (4 O), In at 2.12 Å (5 O), In at 2.19 Å (6 O), In at 2.32 Å (5 O)", "Bader_charge_e": -1.29, "electron's_potential_energy_over_the_mean_at_O_eV": -0.0}, "from_the_chosen_site_Å": 1.11, "film's_change": {"furthest_move": "O by 1.83 Å", "move_over_0.5_Å": "3 O and 3 Zn", "bonds_broken": "2 In–O and 5 Zn–O", "bonds_made": "1 In–O and 6 Zn–O"}, "atoms_within_3.5_Å_xyz": "H 0.00 0.00 0.00; In -0.26 -1.71 -0.32; O 1.11 1.93 0.87; In 0.83 1.91 -1.26; Zn -2.01 1.36 -0.63; O -1.30 0.33 -2.15; Zn -0.43 1.68 2.22; O 2.62 0.49 -0.95; O -0.75 -2.38 1.61; O 1.73 -2.72 0.15; O -2.17 2.04 1.27; Zn 2.83 -1.41 -0.77; O -2.40 -2.00 -0.97; O -0.34 0.22 3.38; O -1.15 3.11 -1.03; Zn 3.04 1.45 0.85", "H's_wavenumbers_cm⁻¹": [1635, 645, 419], "formation_energy_eV": {"r²SCAN": 2.68, "HSE06": 2.71, "DD-PBE0": 3.01, "HISS": 3.41, "HSE06, relaxed": 2.77}, "of_which_the_images'_correction_in_r²SCAN_eV": 0.06, "formation_energy_at_the_chosen_site,_before_it_settles_eV": {"r²SCAN": 2.81, "HSE06": 2.69, "DD-PBE0": 3.0, "HISS": 3.22, "HSE06, relaxed": 2.74}, "to_add_for_a_free_energy_eV": {"note": "Those two gases can't be in equilibrium together. In H₂, water sets a far lower potential for O, which wasn't calculated."}}, {"charge": "0", "starting_structures": "7, of which 4 gave electrons to the conduction band", "hydrogen_is": "H on metal", "hydrogen": [{"nearest_O_Å": 2.668, "its_metals": "In at 1.85 Å (4 O), Zn at 1.90 Å (4 O), In at 2.43 Å (5 O)", "Bader_charge_e": -0.45}], "trapped_electrons": {"of_the_highest_filled_level": "In with 4 O has 25% (and gains 0.44 e), In with 5 O has 13% (and gains 0.27 e)", "closest_of_those_metals": "In–In at 3.31 Å, against 3.65 in the perfect film"}, "from_the_chosen_site_Å": 0.69, "film's_change": {"furthest_move": "O by 3.09 Å", "move_over_0.5_Å": "6 O, 2 In and 1 Zn", "bonds_broken": "6 In–O and 2 Zn–O", "bonds_made": "6 In–O and 3 Zn–O"}, "trapped_electrons'_Kohn–Sham_level_eV": {"r²SCAN": -0.68, "HSE06": -1.31, "DD-PBE0": -1.96, "HISS": -1.97, "HSE06, relaxed": -1.22}, "formation_energy_eV": {"r²SCAN": 4.5, "HSE06": 4.42, "DD-PBE0": 4.43, "HISS": 4.82, "HSE06, relaxed": 4.41}}, {"charge": "−1", "starting_structures": "117, of which 75 gave electrons to the conduction band, 7 trapped their charge elsewhere in the film and 4 went to another place or bonding", "hydrogen_is": "H on metal", "hydrogen": [{"nearest_O_Å": 2.722, "its_metals": "In at 1.84 Å (4 O), Zn at 1.96 Å (4 O), In at 2.43 Å (5 O)", "Bader_charge_e": -0.45}], "trapped_electrons": {"of_the_highest_filled_level": "In with 4 O has 21% (and gains 0.70 e), In with 5 O has 14% (and gains 0.47 e)", "closest_of_those_metals": "In–In at 2.86 Å, against 3.65 in the perfect film"}, "from_the_chosen_site_Å": 0.63, "film's_change": {"furthest_move": "O by 2.74 Å", "move_over_0.5_Å": "5 O and 2 In", "bonds_broken": "6 In–O", "bonds_made": "5 In–O and 3 Zn–O"}, "atoms_within_3.5_Å_xyz": "H 0.00 0.00 0.00; In 0.08 -1.84 0.08; Zn -1.59 1.12 -0.19; In 1.35 1.86 -0.79; O 1.47 1.84 1.37; O -1.42 0.74 -2.27; O -2.05 -1.94 -0.68; O -0.68 2.86 -0.61; O 2.95 0.42 -0.47; Zn -0.11 1.63 2.69; O -1.82 1.98 1.68; O -0.40 -2.43 2.01; O 2.01 -2.73 0.53; O -3.45 0.45 -0.25", "H's_wavenumbers_cm⁻¹": [1375, 750, 538], "trapped_electrons'_Kohn–Sham_level_eV": {"r²SCAN": -0.68, "HSE06": -1.35, "DD-PBE0": -2.0, "HISS": -1.96, "HSE06, relaxed": -1.4}, "formation_energy_eV": {"r²SCAN": 4.3, "HSE06": 3.95, "DD-PBE0": 3.65, "HISS": 3.96, "HSE06, relaxed": 3.92}, "of_which_the_images'_correction_in_r²SCAN_eV": 0.05, "to_add_for_a_free_energy_eV": {"note": "Those two gases can't be in equilibrium together. In H₂, water sets a far lower potential for O, which wasn't calculated."}}], "level_(+1/−1)_from_the_conduction_edge_eV": {"r²SCAN": 0.81, "HSE06": 0.62, "DD-PBE0": 0.32, "HISS": 0.27, "HSE06, relaxed": 0.57}, "stable_charge_at_the_conduction_edge,_before_any_hop": {"r²SCAN": "+1", "HSE06": "+1", "DD-PBE0": "+1", "HISS": "+1", "HSE06, relaxed": "+1"}, "those_methods_agree_on_it": true, "formation_energy_of_this_site's_vacancy_with_no_H,_before_any_settling_elsewhere,_by_charge_eV": {"+2": {"r²SCAN": 2.94, "HSE06": 3.0, "DD-PBE0": 3.62, "HISS": 4.0, "HSE06, relaxed": 3.1}, "0": {"r²SCAN": 3.44, "HSE06": 3.06, "DD-PBE0": 3.08, "HISS": 3.42, "HSE06, relaxed": 3.07}}, "energy_of_filling_it_from_H₂,_for_each_H,_with_electrons_at_the_conduction_edge_eV": {"from charge 0 to +1": {"r²SCAN": -0.62, "HSE06": -0.37, "DD-PBE0": -0.08, "HISS": -0.2, "HSE06, relaxed": -0.33}, "from charge +2 to +1": {"r²SCAN": -0.12, "HSE06": -0.31, "DD-PBE0": -0.62, "HISS": -0.78, "HSE06, relaxed": -0.36}}, "repeats": [{"method": "Exact exchange with RPA correlation in our DFT code, on r²SCAN's orbitals, with a screening cutoff of 200 eV and at the same k-point and structures. The program warns of so coarse a mesh, but in one InGaZnO₄ cell a 2×2×2 one moved a level and two barriers by under 0.01 eV (about 1% of a barrier). The gap and the edge are G₀W₀'s, on r²SCAN, with a 2×2×2 mesh and a screening cutoff of 100 eV, and the images' correction is r²SCAN's.", "cell's_gap_eV": 2.43, "level_(+1/−1)_from_the_conduction_edge_eV": 0.29}], "notes": ["At charge +1, it settled outside the places or the bonding that were searched, and the values are for where it went.", "At charge −1, the film doesn't go back once the defect is undone, but in r²SCAN stays 0.47 eV over where it began."], "note_on_the_runs": "A run of rough relaxations has up to four, with the time of all and the steps of the longest.", "run_times": ["rough r²SCAN relaxations of a search, in our DFT code, 20 runs (162 atoms): 52 to 390 s each on 8 vCPUs (AMD EPYC, Intel Xeon).", "relaxations with a learned potential, and not DFT, 2 runs (162 atoms): 6 to 8 s each on one shared H100.", "rough r²SCAN relaxations of a search, in our DFT code, 57 runs (162 atoms): 88 to 3,347 s each on 4 vCPUs (AMD EPYC, AMD EPYC 9755, Intel Xeon).", "r²SCAN relaxation and single point, in our DFT code, 7 runs (162 atoms): 144 to 605 s each on 8 vCPUs (AMD EPYC, AMD EPYC 9755, Intel Xeon).", "single points in HSE06, DD-PBE0, HISS, with the search for lower states, in our DFT code, 3 runs (162 atoms): 51 to 140 s each on one H100.", "HSE06 relaxation and single point, in our DFT code, 3 runs (162 atoms): 26 to 69 s each on one H100.", "single points in HSE06, DD-PBE0, HISS, with the search for lower states, in our DFT code, 3 runs (162 atoms): 35 to 49 s each on one H200.", "HSE06 relaxation and single point, in our DFT code, 3 runs (162 atoms): 19 to 20 s each on one H200.", "r²SCAN force constants by finite differences, in our DFT code, 3 runs (162 atoms): 158 to 230 s each on 8 vCPUs (AMD EPYC, AMD EPYC 9755).", "the molecule O₂ in each method, in our DFT code (2 atoms): 44 s on one H200.", "the molecule H₂ in each method, in our DFT code (2 atoms): 56 s on one H200.", "single point with r²SCAN, then GW, in our DFT code (162 atoms): 35 s on one H200.", "single point with r²SCAN, then the RPA, in our DFT code (162 atoms): 82 s on one H200.", "single point with r²SCAN, then the RPA, in our DFT code (162 atoms): 91 s on one H100.", "rough r²SCAN relaxations of a search, in our DFT code (162 atoms): 13 s on one H200.", "r²SCAN relaxation and single point, in our DFT code (162 atoms): 11 s on one H200.", "single points in r²SCAN, HSE06, DD-PBE0, HISS, with the search for lower states, in our DFT code (162 atoms): 113 s on one H200.", "single points in HSE06, with the search for lower states, in our DFT code (162 atoms): 45 s on one H200."]}